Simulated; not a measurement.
{"formula": "CaPd3PtB", "space_group": "P6/mmm", "property": "electric field gradients and quadrupole couplings", "method": {"name": "r²SCAN", "program": "our DFT code", "known_error": "These runs use's own PAW data, which differ from the ground state's."}, "notes": ["The gradients are for atoms at rest. Vzz is the tensor's principal value of largest size. A coupling is the size of eQVzz/h, for the isotope's tabulated quadrupole moment Q (Stone, IAEA, INDC(NDS)-0833, 2021). A site's number counts its element's sites in the structure's order.", "Spin–orbit coupling is left out, which can move the gradients at and beside Pt. In our tests it moved some heavy elements' by next to nothing, and Bi's in Bi₂Se₃ by over half.", "We haven't compared a gradient at Pt with measurement, so the known error doesn't cover it."], "caution": "Some of these results are doubtful; see the notes after them.", "values": {"sites": {"Ca1": {"Vzz_1e21_V_per_m2": 3.83, "asymmetry": 0.0, "isotope": "43Ca", "quadrupole_coupling_size_MHz": 3.78, "highest_NQR_line_MHz": 0.81}, "Ca2": {"Vzz_1e21_V_per_m2": 2.59, "asymmetry": 0.0, "isotope": "43Ca", "quadrupole_coupling_size_MHz": 2.55, "highest_NQR_line_MHz": 0.547}, "Pd": {"Vzz_1e21_V_per_m2": -8.75, "asymmetry": 0.61, "isotope": "105Pd", "quadrupole_coupling_size_MHz": 140, "highest_NQR_line_MHz": 39.4}, "Pt": {"Vzz_1e21_V_per_m2": -9.95, "asymmetry": 0.0, "Vzz_axis": "along c"}, "B": {"Vzz_1e21_V_per_m2": -0.52, "asymmetry": 0.0, "isotope": "11B", "quadrupole_coupling_size_MHz": 0.514, "highest_NQR_line_MHz": 0.257}}}, "structure": {"cell": {"a": 5.445, "c": 7.495}, "sites": [["Ca", "1a", 0, 0, 0], ["Ca", "1b", 0, 0, 0.5], ["Pd", "6i", 0.5, 0, 0.3056], ["Pt", "2c", "1/3", "2/3", 0], ["B", "2d", "1/3", "2/3", 0.5]], "relaxed_in": "r²SCAN", "starting_structure": "a calculated one from the Open Quantum Materials Database"}, "ground_state": {"method": "r²SCAN", "program": "our DFT code", "energy_above_hull_meV_per_atom": 72, "magnetic_order": "none"}, "notes_on_the_results": {"notes": ["By Löwdin's projections in our DFT code, Pt's d orbitals hold 9.18 electrons, and dxy + dx²−y² − (dxz + dyz)/2 − dz² is +0.16, with z along the axis of Vzz. These counts move charge from anions to cations, so they compare only between sites with like neighbours, and to about 0.03 electron. A positive imbalance makes Vzz more positive, but uneven p orbitals, which aren't counted, often outweigh it.", "The gradient at Pd and Pt is what is left of large parts that cancel. In our repeats of gradients over 0.3 × 10²¹ V/m² that passed our other checks, our DFT code's and VASP's sizes differed by over a quarter at 3 of 36 sites of Pd.", "At Ca1, Ca2, Pd and B, a coarser mesh of k-points may change the gradient by up to a quarter, or by 0.04 × 10²¹ V/m² where it is small."]}, "run_times": {"this_property": ["Our DFT code, r²SCAN single point with electric field gradients (12 atoms, 1,296 k-points): 38 s on 4 vCPUs (Intel Xeon).", "Our DFT code, r²SCAN single point with electric field gradients on a coarser k-mesh as a check (12 atoms, 567 k-points): 45 s on 4 vCPUs (Intel Xeon).", "Our DFT code, r²SCAN single point (12 atoms, 567 k-points): 21 s on 4 vCPUs (AMD EPYC).", "Together these used 6.9 vCPU-minutes."]}}